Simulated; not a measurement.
{"formula": "YCo3Ga2", "space_group": "Cmmm", "property": "magnetic ground state among collinear orders", "method": {"name": "r²SCAN", "program": "dft", "known_error": "On metals of V to Ni other than oxides and halides in our tests, it told rightly whether a magnet has a net moment or is an antiferromagnet in 82 of 96, made strong magnets' net moments 14% too large on average, and gave moments to 13 of 22 that have no magnetic order. Its competing phases and elements may have used any of our builds. Put on one zero, their energies agreed within 0.13 meV per atom in nine of ten, but about one magnetic run in fifty ended in another state."}, "notes": ["The moments are spins alone, and a site's is that within a sphere whose radius is about 0.4 of its atom's shortest bond.", "A label such as Co2 counts that element's sites, in the structure's order.", "r²SCAN puts the magnetic metals Cr, Fe and Co too low in energy beside many of their compounds, so one that has been made can seem unstable, most of all where that element is among its competing phases.", "Plain r²SCAN's moments in the antiferromagnetic metals that we tested were about right where the measured ones are large, but 1 to 2 μB too high where those are about 2 μB or less. Plain r²SCAN also gives moments, small or large, to many metals that have no magnetic order."], "caution": "Some of these results are doubtful; see the notes after them.", "structure": {"cell": {"a": 5.06, "b": 9.373, "c": 3.79}, "sites": [["Y", "2a", 0, 0, 0], ["Co", "2c", 0.5, 0, 0.5], ["Co", "4f", 0.25, 0.25, 0.5], ["Ga", "4i", 0, 0.3365, 0]], "relaxed_in": "r²SCAN", "starting_structure": "a calculated one from the Alexandria database"}, "values": {"magnetic_order": "antiferromagnetic", "kind_of_order_is_decided_in_this_method": true, "net_moment_μB_per_formula_unit": 0.0, "site_moments_μB": {"Co2": [1.53, -1.53], "Co1": [1.29, -1.29]}, "list_of_orders": [{"order": "spins opposed in none of the Co–Co pairs at 2.60 Å, all at 3.81 Å and none at 4.51 Å", "energy_meV_per_magnetic_atom": -5.6}, {"order": "parallel spins", "energy_meV_per_magnetic_atom": 0}, {"order": "the ground state's order (spins opposed in 2/3 of the Co–Co pairs at 2.60 Å, all at 3.81 Å and 2/3 at 4.51 Å)", "energy_meV_per_magnetic_atom": 21}, {"order": "spins opposed in 1/3 of the Co–Co pairs at 2.60 Å, none at 3.81 Å and 2/3 at 4.51 Å", "energy_meV_per_magnetic_atom": 42}]}, "ground_state": {"method": "r²SCAN", "program": "dft", "energy_above_hull_meV_per_atom": 94}, "notes_on_the_results": {"notes": ["By their coarse meshes of k-points, the list's energies can be several meV off.", "The crystal's relaxation began in space group P6/mmm with 6 atoms in the primitive cell, and didn't keep that symmetry.", "Another structure of this formula, one built by analogy with a form of TbCo₃Ga₂, in space group P-62m, lies 40 meV per atom below the crystal.", "Another structure of this formula, a measured one (COD 1524384) in space group P6/mmm, lies 19 meV per atom below the crystal.", "Spins are parallel out to 2.53 Å, and opposed in all of the Co1–Co2 pairs at 2.66 Å and in all of the Co1–Co1 pairs at 3.79 Å.", "This is the lowest state found from nine collinear starts. The list's distances and energies, per Co, are from rougher runs with fewer k-points, on the structure relaxed from parallel spins. With the two compared states relaxed and with the full k-points, this state lies 15.7 meV per Co below parallel spins. The order that is lowest in the list ends 10.7 meV per Co above this one. The list leaves out further states, from +43 up.", "This order ends lower than in the list, after a relaxation that strains the crystal by up to 3.8%."]}}